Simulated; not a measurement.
{"formula": "Ti2MoRh", "space_group": "P4/mmm", "property": "plasma frequency and Fermi velocity", "method": {"name": "r²SCAN", "program": "Our DFT code and BoltzTraP2 26.3.1", "known_error": "In our tests on 28 metals, its plasma frequencies missed the measured ones by 13% in the median and were mostly too high, most of all in the magnets Fe and FeSn, at 1.7 and 2.6 times the measured."}, "notes": ["BoltzTraP2 interpolated the bands from 756 irreducible k-points. The sums over the Fermi surface are at 300 K, without spin–orbit coupling. The plasma frequency is Drude's, unscreened. All electrons are taken to have one mean free path λ, which isn't calculated. Correlations that make electrons heavier are left out."], "structure": {"cell": {"a": 4.416, "c": 3.086}, "sites": [["Ti", "2e", 0, 0.5, 0.5], ["Mo", "1a", 0, 0, 0], ["Rh", "1c", 0.5, 0.5, 0]], "relaxed_in": "r²SCAN", "starting_structure": "a calculated one from the Open Quantum Materials Database"}, "values": {"plasma_frequency_eV": 5.06, "rms_fermi_velocity_1e5_m_per_s": 4.87, "resistivity_times_mean_free_path_1e-16_ohm_m2": 10.5, "lowest_plasma_frequency_eV": 4.61, "highest_plasma_frequency_eV": 5.86, "resistivity_times_mean_free_path_along_best_axis_1e-16_ohm_m2": 7.81, "resistivity_times_mean_free_path_along_worst_axis_1e-16_ohm_m2": 12.6}, "ground_state": {"method": "r²SCAN", "program": "our DFT code", "energy_above_hull_meV_per_atom": 16, "magnetic_order": "none"}, "notes_on_the_results": {"notes": ["The plasma frequency is 4.61 eV in the ab plane and 5.86 along c, with a root mean square of 5.06. On their own k-mesh, these sums have 0.62 states per eV and atom at the Fermi level.", "The resistivity times λ is 12.6 × 10⁻¹⁶ Ω m² in the ab plane and 7.81 along c, with a harmonic mean of 10.5.", "The remaining notes are on the crystal's structure and ground state.", "An estimate puts this formula's other structure higher. It rests on a stored DFT result in VASP's r²SCAN, shifted by a fit to the scale of our DFT code's r²SCAN. Only the shift depends on a structure that a learned potential relaxed."]}, "run_times": {"this_property": ["Our DFT code, r²SCAN single point with band energies, 5 runs (4 atoms, 784 k-points): from 9 s (bands at 320 k-points) to 18 s (bands at 756 k-points) on 4 vCPUs, summing to 69 s.", "BoltzTraP2, band interpolation and Boltzmann transport, 3 runs (4 atoms, 6 bands): from 7 s (135 irreducible k-points) to 10 s (756 irreducible k-points) on 4 vCPUs (AMD EPYC), summing to 25 s.", "Together these used 6.3 vCPU-minutes."]}}